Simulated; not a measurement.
{"formula": "C9H3DyO6", "space_group": "P4_322", "property": "refractive index and optical absorption", "method": {"name": "r²SCAN+rVV10 by independent particles, moved to HSE06's gap, without excitons, local fields, phonons or spin–orbit coupling", "program": "our DFT code", "known_error": "We have no test with 4f electrons held in the core, and in our tests on 54 other crystals with direct gaps over 1.2 eV, it missed the refractive index measured below the gap by 3% on average."}, "notes": ["The 4f electrons of Dy are held in the core, so every transition from or to them is missing, and the real crystal can absorb light below these onsets.", "The remaining notes are on the crystal's structure and ground state.", "Dy is calculated as trivalent, with its 4f electrons held in the core, so their moment and levels are left out. Its PAW file is pslibrary's, regenerated with an added f projector that was set by agreement with VASP.", "The gap in r²SCAN+rVV10 is usually too narrow, but the 4f levels that are left out, above all Pr's and Tb's, can really lie inside a wide gap, and make the real one narrower still."], "values": {"refractive_index_at_long_wavelengths": 1.51, "electronic_permittivity": 2.28, "refractive_index_at_589_nm": 1.54, "refractive_index_at_589_nm_by_polarisation": {"across c": 1.51, "along c": 1.6}, "birefringence_at_long_wavelengths": 0.083, "birefringence_at_589_nm": 0.094, "abbe_number": 22, "onset_of_direct_absorption_at_1_per_μm_eV": 4.93, "onset_above_band_gap_eV": 0.0, "onset_of_direct_absorption_at_10_per_μm_eV": 4.98, "direct_absorption_at_589_nm_per_μm": 0, "efficiency_of_an_ideal_solar_cell_0.5_μm_thick_by_direct_absorption_percent": 0.0}, "structure": {"cell": {"a": 10.287, "c": 13.755}, "sites": [["Dy", "4c", 0.1214, 0.1214, 0.625], ["H", "4a", 0, 0.1127, 0], ["H", "8d", 0.0715, 0.4733, 0.8536], ["C", "4a", 0, 0.2177, 0], ["C", "4a", 0, 0.4872, 0], ["C", "4a", 0, 0.6323, 0], ["C", "8d", 0.0381, 0.2847, 0.917], ["C", "8d", 0.0402, 0.4201, 0.9174], ["C", "8d", 0.0728, 0.2105, 0.8282], ["O", "8d", 0.0826, 0.2688, 0.7482], ["O", "8d", 0.0864, 0.3117, 0.5494], ["O", "8d", 0.0883, 0.0888, 0.4155]], "relaxed_in": "r²SCAN+rVV10", "starting_structure": "a measured one from the Crystallography Open Database"}, "ground_state": {"method": "r²SCAN+rVV10", "program": "our DFT code", "energy_above_hull_meV_per_atom": 190, "magnetic_order_without_4f_moments": "none"}, "notes_on_the_results": {"notes": ["Every transition is moved up by 0.96 eV, which makes the least direct gap 4.93 eV, as in HSE06. That is also its band gap.", "The transition across r²SCAN+rVV10's least direct gap, at Γ, is forbidden or nearly so: its Kane energy 2|p|²/m is under 0.01 eV. The first transition at that point whose mean Kane energy is 1 eV or more lies 0.35 eV higher. But absorption is strong just above that gap, so the transition across the least direct gap doesn't describe the edge.", "The polarisations' onsets lie close together: their spread, from where one reaches 1 per μm to where all do, is 0.01 eV.", "Up to 12 eV, the mean ε₂, smoothed by 0.1 eV, has peaks of 4.0 at 5.4 eV, 1.3 at 9.3 eV and 1.0 at 11.1 eV.", "The onsets share the error of HSE06's gap. In our tests on crystals other than halides to which it gave 4 to 6 eV, HSE06 missed 14 measured band gaps by 0.4 eV on average, nearly always too narrow, and 28 edges of absorption by as much, either way."]}, "run_times": {"this_property": ["Our DFT code, HSE06 single point with band energies (76 atoms, 4 k-points, bands at 5 k-points): 15 min on 32 vCPUs (AMD EPYC).", "Our DFT code, r²SCAN+rVV10 single point with independent-particle optics (76 atoms, 18 k-points, 473 bands, k·p interpolation between the k-points): 2.0 min on 16 vCPUs (AMD EPYC).", "Our DFT code, r²SCAN+rVV10 single point with independent-particle optics (76 atoms, 18 k-points, 1 k-point for the optics, 169 empty bands): 2.3 min on 16 vCPUs (AMD EPYC).", "Together these used 9.0 vCPU-hours."]}}